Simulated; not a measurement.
{"formula": "Cs2ZnGe3Se8", "space_group": "P2_12_12_1", "property": "relaxed structure and ground state", "method": {"name": "optB88-vdW", "program": "VASP 6.6.1", "in_general": "The crystal is relaxed with density functional theory in VASP, a plane-wave PAW code, using optB88-vdW, a nonlocal van der Waals functional, with spin. DFT starts from a learned potential's guess (PET-MAD or PET-OMat) where that lies near the starting structure, and from the starting structure too where the guess goes far. A few collinear magnetic orders are tried wherever a moment survives, and the relaxation keeps the starting symmetry unless such an order lowers it. All this is at 0 K, for perfectly ordered crystals, without zero-point energy, spin–orbit coupling or a Hubbard U. VASP gives the energies, forces and stresses, and our own optimiser moves the atoms and the cell, with the stress corrected for the finite cutoff."}, "structure": {"cell": {"a": 7.632, "b": 12.498, "c": 17.916}, "sites": [["Cs", "4a", 0.2468, 0.1843, 0.3472], ["Cs", "4a", 0.2472, 0.1197, 0.9482], ["Zn", "4a", 0.0093, 0.9985, 0.6522], ["Ge", "4a", 0.0077, 0.5205, 0.3475], ["Ge", "4a", 0.2374, 0.5524, 0.6782], ["Ge", "4a", 0.2371, 0.5648, 0.0173], ["Se", "4a", 0.0066, 0.8921, 0.048], ["Se", "4a", 0.0101, 0.9007, 0.2614], ["Se", "4a", 0.0187, 0.1161, 0.7652], ["Se", "4a", 0.0236, 0.1199, 0.5409], ["Se", "4a", 0.2385, 0.3632, 0.6429], ["Se", "4a", 0.2425, 0.1321, 0.1503], ["Se", "4a", 0.2397, 0.3712, 0.8434], ["Se", "4a", 0.2399, 0.3756, 0.0517]], "relaxed_in": "optB88-vdW", "starting_structure": "a measured one from the Crystallography Open Database", "before_relaxation": {"space_group": "P2_12_12_1", "cell": {"a": 7.576, "b": 12.619, "c": 17.654}, "sites": [["Cs", "4a", 0.2452, 0.1851, 0.3484], ["Cs", "4a", 0.2486, 0.1255, 0.9464], ["Zn", "4a", 0.0125, 0.9973, 0.6516], ["Ge", "4a", 0.0114, 0.5195, 0.3476], ["Ge", "4a", 0.2362, 0.549, 0.679], ["Ge", "4a", 0.2377, 0.5607, 0.0168], ["Se", "4a", 0.003, 0.8973, 0.0482], ["Se", "4a", 0.0045, 0.9037, 0.2612], ["Se", "4a", 0.0162, 0.1115, 0.7648], ["Se", "4a", 0.0212, 0.1159, 0.5392], ["Se", "4a", 0.2362, 0.367, 0.6411], ["Se", "4a", 0.2372, 0.1281, 0.1502], ["Se", "4a", 0.2383, 0.3751, 0.8447], ["Se", "4a", 0.241, 0.379, 0.0536]]}}, "values": {"volume_Å3_per_atom": 30.52, "density_g_per_cm3": 4.59, "formation_energy_eV_per_atom": -0.666, "band_gap_eV": 1.13, "least_direct_gap_eV": 1.13, "magnetic_order": "none"}, "measured": ["Measured at an unlisted temperature: a = 7.576 Å, b = 12.619 Å and c = 17.654 Å (Morris et al., Chemistry of Materials, 2013; COD 4001807). The relaxed volume is 1.2% larger. In the measured cell, the relaxed fractional coordinates put every atom within 0.08 Å of its measured place."], "notes_on_the_results": {"notes": ["Relaxed Cs₂ZnGe₃Se₈: space group P2_12_12_1, 56 atoms in the primitive cell, 30.52 Å³ per atom, 4.59 g/cm³", "Neighbours: Cs1 has 11 Se at 3.59 to 4.41 Å, 1 Cs at 4.21 Å and 5 Ge at 4.37 to 4.67 Å [2 more Se at 5.13 to 5.21 Å]. Cs2 has 9 Se at 3.62 to 3.87 Å. Zn has 4 Se (1 at 2.48, 2 at 2.50 and 1 at 2.51 Å) [ZnSe₄ tetrahedron, angles 99 to 117°]. Ge1, Ge2 and Ge3 have 4 Se at 2.34 to 2.47 Å [GeSe₄ tetrahedron, angles 97 to 116°]. Se1, Se2 and Se8 have 2 Ge at 2.42 to 2.47 Å (83 to 101° apart) and 3 Cs at 3.70 to 4.26 Å. Se3 has 1 Ge at 2.34 Å, 1 Zn at 2.50 Å (Ge–Se–Zn 97°) and 3 Cs (1 at 3.71, 1 at 3.82 and 1 at 4.41 Å). Se4 has 1 Ge at 2.35 Å, 1 Zn at 2.51 Å (Ge–Se–Zn 98°) and 3 Cs (1 at 3.80, 1 at 3.84 and 1 at 3.95 Å). Se5 has 2 Ge at 2.43 and 2.45 Å (83° apart) and 2 Cs at 3.80 and 3.93 Å. Se6 has 1 Ge at 2.37 Å, 1 Zn at 2.50 Å (Ge–Se–Zn 103°) and 2 Cs at 3.59 and 3.62 Å. Se7 has 1 Ge at 2.36 Å, 1 Zn at 2.48 Å (Ge–Se–Zn 105°) and 1 Cs at 3.66 Å. The shortest Ge–Ge distance is 3.24 Å and Zn–Ge 3.64 Å.", "Formation energy: −0.666 eV per atom, from bcc Cs (space group Im-3m), hcp Zn (space group P6_3/mmc), Ge (space group Fd-3m) and trigonal Se (space group P3_121).", "Magnetism: no moments survive from a start with parallel spins.", "Band gap (optB88-vdW): 1.13 eV, direct, at Γ."]}, "run_times": {"this_calculation": ["The learned potential PET-MAD, first guess at the structure, which DFT may not use (56 atoms): 11 s on 4 vCPUs (Intel Xeon).", "VASP, optB88-vdW single point, 2 runs (56 atoms): 11 min (12 k-points) and 15 min (4 k-points, spin-polarised, light settings) on 32 vCPUs.", "The learned potential PET-OMat, finite-difference Hessian to precondition DFT's relaxation (56 atoms): 22 s on 4 vCPUs (AMD EPYC).", "VASP, optB88-vdW relaxation (56 atoms, 4 k-points, 6 steps): 27 min on 32 vCPUs (AMD EPYC).", "VASP, optB88-vdW single point with band energies (56 atoms, 8 k-points, bands at 31 k-points): 65 min on 32 vCPUs (Intel Xeon).", "Together these used 63 vCPU-hours."]}}